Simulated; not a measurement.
{"formula": "Hf4CoPd", "space_group": "P4/mcc", "property": "orbital make-up of the electronic states", "method": {"name": "r²SCAN, with Löwdin's projections of the states", "program": "our DFT code", "known_error": "In our tests on 61 crystals, our DFT code and VASP agreed within 0.05 eV on a centre and 1 point on a share nine times in ten, but another choice of orbitals often changes a share by 10 to 60% of itself, and typically moves a centre by 0.1 eV, or by 0.3 for an early metal's d and 0.7 for a metal's p."}, "notes": ["Our DFT code projects the states on free atoms' orbitals, made orthogonal by Löwdin's method, and our own script averages over energy, so counts and shares are approximate.", "A shell's centre is the mean energy of the middle 80% of its filled states, over all its element's atoms, and its marks are the means around their 10% and 90% points. Its count includes its share of the bonds, so a formally empty shell has one too.", "Energies are from the Fermi level, and states are counted down to −12 eV, or −17 for Hf 5d. A shell may have gaps between its marks, so its centre is a mean and needn't be a level. Weight in a distant band can pull a mark far out, and the centre too.", "Densities of states are of both spins, and are converged to about 5%, except beside narrow peaks and in dips. Those at the Fermi level are averaged over about 0.1 eV, so beside a steep edge they take in its tail.", "The rest of the states lies in shells that aren't named, such as most elements' outer s, or in no orbital, as between the atoms. Most metals' empty p shells aren't projected on, so their neighbours' counts and shares take in part of that weight.", "These states are calculated without spin–orbit coupling, which would split Hf 5d.", "The remaining notes are on the crystal's structure and ground state.", "r²SCAN puts the magnetic metals Cr, Fe and Co too low in energy beside many of their compounds, so one that has been made can seem unstable, most of all where that element is among its competing phases."], "caution": "The crystal's structure or ground state is in some doubt; see the notes after the results.", "structure": {"cell": {"a": 6.419, "c": 5.429}, "sites": [["Hf", "8m", 0.1528, 0.3212, 0], ["Co", "2a", 0, 0, 0.25], ["Pd", "2c", 0.5, 0.5, 0.25]], "relaxed_in": "r²SCAN", "starting_structure": "a calculated one from the Alexandria database"}, "values": {"filled_shells": {"Hf 5d": {"electrons_per_atom": 3.0, "centre_eV": -1.81, "lower_mark_eV": -4.4, "upper_mark_eV": -0.3}, "Co 3d": {"electrons_per_atom": 7.9, "centre_eV": -2.2, "lower_mark_eV": -3.2, "upper_mark_eV": -1.1}, "Pd 4d": {"electrons_per_atom": 9.2, "centre_eV": -4.11, "lower_mark_eV": -5.2, "upper_mark_eV": -2.6}}, "states_at_the_fermi_level_per_eV_per_atom": 0.93, "mean_states_per_eV_per_atom_in_ranges_from_the_fermi_level": {"−1.5 to 0 eV": 0.98, "−0.3 to 0 eV": 0.98, "0 to 0.3 eV": 0.92, "0 to 1.5 eV": 0.99}, "shares_at_the_fermi_level_percent": {"Hf 5d": 70, "Co 3d": 14, "Pd 4d": 2, "the rest": 14}, "states_at_the_fermi_level_per_eV_per_atom_of_its_element": {"Hf 5d": 0.98, "Co 3d": 0.77, "Pd 4d": 0.12}}, "ground_state": {"method": "r²SCAN", "program": "our DFT code", "energy_above_hull_meV_per_atom": 57, "magnetic_order": "antiferromagnetic", "kind_of_order_is_decided_in_this_method": false}, "notes_on_the_results": {"notes": ["Within 1.5 eV of the Fermi level the density of states, per eV and atom and averaged over about 0.1 eV, is highest (1.49) at −0.35 eV. Within 1.5 eV of the Fermi level it is lowest (0.61) at −1.25 eV.", "The remaining notes are on the crystal's structure and ground state.", "The magnetic order is undecided, since the lowest states are too close to rank with confidence. DFT often gives a metal weak moments that the real one lacks, so this one's may not be real."]}, "run_times": {"this_property": ["Our DFT code, r²SCAN single point with density of states (24 atoms, 112 k-points, 768-point k-mesh for the density of states, spin-polarised): 3.7 min on 16 vCPUs (Intel Xeon)."]}}